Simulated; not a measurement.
{"formula": "Cs2SrNiF6", "space_group": "Fm-3m", "property": "altermagnetism and spin splitting", "method": {"name": "r²SCAN+U (U = 2.4 eV on Ni)", "program": "dft", "known_error": "Its classing of a given order agreed with a second analysis for all 137 antiferromagnets in our tests, so it is as sure as the calculated order and structure."}, "notes": ["These values belong to the calculated collinear order, which may well not be the real one, and another order would have others.", "In the calculated order, spins are opposed in half of the Ni–Ni pairs at 6.28 Å and in all at 8.89 Å. The real crystal's pattern can be another.", "The remaining notes are on the crystal's structure and ground state.", "In our tests on five chlorides and bromides, the gap in r²SCAN with a U was up to 1.5 eV too narrow. We have tested no fluoride, whose gap may be several eV too narrow.", "r²SCAN+U can choose the wrong magnetic order, or give one to a crystal that really has none."], "caution": "The crystal's structure or ground state is in some doubt; see the notes after the results.", "structure": {"cell": {"a": 8.887}, "sites": [["Cs", "8c", 0.25, 0.25, 0.25], ["Sr", "4a", 0, 0, 0], ["Ni", "4b", 0.5, 0.5, 0.5], ["F", "24e", 0.2707, 0, 0]], "relaxed_in": "r²SCAN+U (U = 2.4 eV on Ni)", "starting_structure": "a calculated one from the Alexandria database"}, "values": {"is_altermagnet": false, "largest_spin_moment_within_a_sphere_μB": 1.76}, "ground_state": {"method": "r²SCAN+U", "program": "dft", "energy_above_hull_meV_per_atom": 12, "magnetic_order": "antiferromagnetic", "kind_of_order_is_decided_in_this_method": false}, "notes_on_the_results": {"notes": ["It isn't an altermagnet, since a translation takes one spin's atoms to the other's, which makes the two spins' bands the same at every k-point. None of the orders that were searched is one.", "The remaining notes are on the crystal's structure and ground state.", "The magnetic order is undecided, since the lowest states are too close to rank with confidence.", "The gap depends on the order: in r²SCAN+U and on the same k-points, another state, with a net moment of 2.0 μB per formula unit, has a gap that is 0.09 eV narrower."]}}